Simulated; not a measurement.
{"formula": "LiCl·H2O", "space_group": "Cmcm", "property": "point defect", "of": {"defect": "interstitial Li"}, "method": {"name": "r²SCAN supercell at one k-point, searched from several starting structures in PBEsol, corrected for its size, and set against HSE06's band edges", "program": "VASP 6.6.1, with our DFT code for the band edges and the permittivity, and pydefect 0.10.1 for the correction"}, "notes": ["Charges from +1 to −1 were calculated, in a supercell of 80 atoms whose images lie 10.7 Å apart. There, at one mean-value k-point, away from Γ, VASP relaxed seven defect structures with PBEsol, and then, with r²SCAN, the best at each charge that the defect held. A relaxation stops, often at its first step in the second functional, once it is predicted to gain under 4 meV more in the first or 8 meV in the second, and that gain is counted. One that runs out of steps may have up to 50 meV left. The size correction (after Kumagai and Oba) uses a static permittivity of 8.6 to 9.5 by axis.", "Only its likeliest places were calculated, so a lower one may have been missed. Only the nearest neighbours are listed, so longer bonds may be left out. HSE06 often makes so wide a gap too narrow, by a few tenths of an eV or, in the widest, by over 2 eV, so levels may lie further from one edge or both than is given, and one just inside the true gap may be missed. The edges' error also passes into the formation energies of charged states, and of those with a shallow or localised carrier.", "The remaining notes are on the crystal's structure and ground state.", "The gap in r²SCAN is typically 20 to 30% too narrow, by our tests."], "caution": "Some of these results are doubtful; see the notes after them.", "values": {"host_band_gap_eV": 6.94, "stable_charges": [1], "further_charges_may_be_stable": true, "transition_levels": [], "formation_energy_with_fermi_level_at_valence_band_top_eV": {"+1": -2.34}, "formation_energy_with_fermi_level_in_mid_gap_eV": 1.14, "growth_for_these_energies": {"favours_the_defect": "most", "chemical_potentials_from_elements_at_0_K_eV": {"Li": -2.44}, "in_equilibrium_with": ["H₂ gas at 1000 K and 1 bar", "solid LiCl from the Materials Project", "solid Li₄(OH)₃Cl from the Materials Project"]}, "opposite_growth": {"chemical_potentials_from_elements_at_0_K_eV": {"Li": -2.99}, "in_equilibrium_with": ["Cl₂ gas at 1000 K and 1 bar", "solid LiCl·2H₂O (structure by analogy)"], "adds_to_formation_energy_eV": 0.55}}, "structure": {"cell": {"a": 7.592, "b": 7.681, "c": 7.591}, "sites": [["Li", "4a", 0, 0, 0], ["Li", "4c", 0, 0.3197, 0.25], ["O", "8f", 0, 0.2652, 0.507], ["H", "16h", 0.1004, 0.3147, 0.5705], ["Cl", "8g", 0.2389, 0.0248, 0.25]], "relaxed_in": "r²SCAN", "starting_structure": "a measured one from the Crystallography Open Database"}, "ground_state": {"method": "r²SCAN", "program": "our DFT code", "energy_above_hull_meV_per_atom": 0, "magnetic_order": "none"}, "notes_on_the_results": {"notes": ["Aligned by the mean electrostatic potential, HSE06's valence-band top lies 0.59 eV below r²SCAN's, and its conduction-band bottom 0.20 eV above r²SCAN's, whose gap is 6.15 eV with the supercell's settings. Unless it is said below, a deep level stays put while those edges move, so its depth changes by that edge's shift.", "At a charge of +1, it has 2 O at 2.00 Å, 4 H at 2.20 Å and 2 Cl at 2.32 Å. At a charge of −1, it has 1 O at 1.78 Å, 2 H at 1.90 Å and 2 Cl at 2.30 to 2.34 Å, and one H atom has moved 2.0 Å off its site.", "From its element at 0 K, whatever else that would form, it costs 2.44 eV less.", "At a charge of −1 the defect has more electrons than its kind usually holds. The extra electrons may be trapped on the host's atoms beside it, and no run shows whether they would be lower if trapped far away.", "A charge more negative than 0 would be unusual for this defect, and isn't counted. Whether a charge more negative than +1 is stable isn't known, since that turns on an energy that this method can't give.", "These numbers aren't settled, and are only for information. With the Fermi level at the valence-band top, the formation energy came out at 4.07 eV at a charge of 0 and 6.71 eV at −1. Counted from the valence-band top, the runs put the level (+1/−1) at 4.52 eV.", "Cl₂, H₂ and O₂ are taken as no richer than at 1000 K and 1 bar, and all else is at 0 K. With the Fermi level less than 2.34 eV above the valence-band top its energy is below zero, so it would form until it had pushed the Fermi level back."], "on_the_method": {"known_error": "This sort of defect wasn't checked systematically, but donors' levels deeper than 0.1 eV were 0.4 eV from measured ones on average, and anion vacancies' 0.6 eV; formation energies were 0.5 eV off for Schottky and Frenkel pairs, nearly all in halides, and a like calculation of neutral oxygen vacancies was 0.8 eV off."}}, "run_times": {"this_property": ["Our DFT code, r²SCAN single point (20 atoms, 36 k-points): 7 s on 4 vCPUs (AMD EPYC).", "Our DFT code, HSE06 single point with band energies (20 atoms, 32 k-points, bands at 1 k-point): 22 s on 16 vCPUs (AMD EPYC).", "Our DFT code, r²SCAN single point with band energies (20 atoms, 108 k-points, bands at 4 k-points): 10 s on 4 vCPUs (AMD EPYC).", "Our DFT code, r²SCAN DFPT Γ-point phonons, permittivity and Born charges with their ground state (20 atoms, 36 k-points, further k-points of its own for the field's response): 22 s on 16 vCPUs (AMD EPYC).", "pydefect, finite-size charge corrections, 8 runs: 2 to 3 s each on 4 vCPUs, summing to 17 s.", "Its runs, timed or not, include those on the perfect crystal, and any on an element, but not those behind its hull of competing phases."]}}